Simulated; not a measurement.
{"formula": "BaMn2(P2O7)2", "space_group": "P-1", "property": "core-level shift in X-ray photoemission", "of": {"line": "P 2p", "reference": "CoP, in space group 62"}, "method": {"name": "r²SCAN without a U or spin–orbit coupling, with a core electron taken out of one atom in a supercell of 84 atoms, and the valence electrons relaxed (ΔSCF). Our own script subtracts the reference crystal's result", "program": "VASP 6.6.1, with our DFT code and pydefect 0.10.1 for a charged supercell's images", "known_error": "Our only tests on magnets were ten lines of Fe, Co, Ni, NiO, Co₃Sn₂S₂, CuBi₂O₄ and VN (to which r²SCAN gives moments), of which divalent Cu's lay 1.5 eV below the measured one, and the others from 0.7 below to 0.4 above, while in ionic oxides without moments most lines were about 1 eV too high."}, "notes": ["The spins were started in the crystal's antiferromagnetic order, but without its U. The reference, CoP, is calculated with no moments allowed, so any shift includes what the moments themselves do.", "The hole leaves the supercell charged. The screening part includes a correction of +0.58 eV for its periodic images, with the electrons' permittivity of 2.9 to 3.9 that our DFT code gives in PBEsol+U.", "Where P is bonded to oxygen or fluorine, as here, its line is less sure than usual. In our tests on oxides, a second code's shifts differed from VASP's by 0.3 to 0.5 eV.", "Counted from the valence band's top, as the known error's measurements of such crystals are too, a shift tells as much of that top as of the atom's charge. Counted from the Fermi level, as most spectra are, the line would lie higher by up to that top's real distance from the conduction band. The top is r²SCAN's, whose error differs between kinds of state, so a small shift between two crystals with unlike tops may be the functional's.", "The sites of P are numbered as the structure lists them, and a value without a site is the mean over its atoms.", "A positive shift is a higher binding energy than the reference's. The initial-state part is from the level's depth in the ground state, and the screening part is positive where the hole is screened less well than in the reference. Satellites, vibrations and surfaces are left out.", "The level's depth is from the crystal's own cell, and the screening part from two runs of the supercell with the same settings, with the hole and without. There the hole's atom is a species of its own, and the others may have softer PAW files.", "The reference was calculated at its measured structure.", "The remaining notes are on the crystal's structure and ground state.", "In our tests on oxides, the gap in r²SCAN with a U missed measured ones by 0.5 eV on average, and was about as often too wide as too narrow.", "r²SCAN+U can choose the wrong magnetic order, or give one to a crystal that really has none."], "values": {"binding_energy_from_the_valence_band_top_eV": 132.16, "binding_energy_shift_eV": 2.66, "initial_state_part_eV": 0.12, "screening_part_eV": 2.53, "binding_energy_from_the_valence_band_top_by_site_eV": {"P1": 132.13, "P2": 132.18}, "binding_energy_shift_by_site_eV": {"P1": 2.63, "P2": 2.68}, "initial_state_part_by_site_eV": {"P1": 0.11, "P2": 0.14}, "screening_part_by_site_eV": {"P1": 2.52, "P2": 2.54}, "counted_from": "the valence band's top", "reference_counted_from": "the Fermi level"}, "structure": {"cell": {"a": 6.038, "b": 6.101, "c": 8.196, "alpha": 96.87, "beta": 100.2, "gamma": 105.08}, "sites": [["Ba", "1a", 0, 0, 0], ["Mn", "2i", 0.3798, 0.6918, 0.2324], ["P", "2i", 0.1764, 0.4697, 0.8028], ["P", "2i", 0.4797, 0.2448, 0.3356], ["O", "2i", 0.0726, 0.6872, 0.269], ["O", "2i", 0.2028, 0.647, 0.9546], ["O", "2i", 0.2558, 0.6036, 0.6566], ["O", "2i", 0.3164, 0.3664, 0.2372], ["O", "2i", 0.3288, 0.3059, 0.836], ["O", "2i", 0.4339, 0.0157, 0.2172], ["O", "2i", 0.4532, 0.2299, 0.5105]], "relaxed_in": "r²SCAN+U (U = 1.7 eV on Mn)", "starting_structure": "a guess, made by putting other elements into another crystal's structure, and relaxing or resizing it with learned potentials"}, "ground_state": {"method": "r²SCAN+U", "program": "our DFT code", "energy_above_hull_meV_per_atom": 0, "magnetic_order": "antiferromagnetic"}, "run_times": {"this_property": ["Our DFT code, PBEsol+U DFPT permittivity and Born charges with their ground state (21 atoms, 120 k-points, further k-points of its own for the field's response, spin-polarised): 75 s on 16 vCPUs (AMD EPYC).", "pydefect, image-charge correction: 1 s on 4 vCPUs (AMD EPYC).", "Its runs, timed or not, include those on its reference."]}}